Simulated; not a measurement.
{"formula": "Sc3C", "space_group": "R-3m", "property": "magnetic ground state among collinear orders", "method": {"name": "r²SCAN", "program": "dft", "known_error": "On metals with no moment on V to Ni or in an f shell in our tests, it told rightly whether a magnet has a net moment or is an antiferromagnet in 4 of 7, gave moments to 7 of 18 that have no magnetic order, and made weak magnets' moments several times too large. Its competing phases and elements may have used one too. Put on one zero, their energies agreed within 0.13 meV per atom in nine of ten, but about one magnetic run in fifty ended in another state."}, "notes": ["The moments are spins alone, and a site's is that within a sphere whose radius is about 0.4 of its atom's shortest bond.", "A label such as Sc1 counts that element's sites, in the structure's order.", "r²SCAN can give a metal moments that are too large, or that the real one lacks, and can choose the wrong order."], "caution": "Some of these results are doubtful; see the notes after them.", "structure": {"cell": {"a": 3.321, "c": 25.114}, "sites": [["Sc", "3a", 0, 0, 0], ["Sc", "6c", 0, 0, 0.2155], ["C", "3b", 0, 0, 0.5]], "relaxed_in": "r²SCAN", "starting_structure": "a calculated one from the Alexandria database"}, "values": {"magnetic_order": "antiferromagnetic", "kind_of_order_is_decided_in_this_method": true, "net_moment_μB_per_formula_unit": 0.0, "site_moments_μB": {"Sc1": [0.67, -0.67], "Sc2": [0.04, -0.04]}, "list_of_orders": [{"order": "the ground state's order (spins opposed in none of the Sc1–Sc1 pairs at 3.32 Å, none at 5.75 Å and all at 8.54 Å)", "energy_meV_per_magnetic_atom": -27}, {"order": "parallel spins (0.4 μB on Sc)", "energy_meV_per_magnetic_atom": 0}, {"order": "spins opposed in 1/3 of the Sc1–Sc1 pairs at 3.32 Å, 2/3 at 5.75 Å and 1/6 at 8.54 Å (0.3 μB on Sc)", "energy_meV_per_magnetic_atom": 4.9}, {"order": "spins opposed in 2/3 of the Sc1–Sc1 pairs at 3.32 Å, 1/3 at 5.75 Å and 1/3 at 8.54 Å (0.5 μB on Sc)", "energy_meV_per_magnetic_atom": 9.4}]}, "ground_state": {"method": "r²SCAN", "program": "dft", "energy_above_hull_meV_per_atom": 78}, "notes_on_the_results": {"notes": ["By their coarse meshes of k-points, the list's energies can be several meV off.", "Spins are parallel out to 6.64 Å, and opposed in all of the Sc1–Sc1 pairs at 8.59 Å and in none at 8.79 Å. The spins form alternating (001) layers, 8.4 Å apart.", "This is the lowest state found from seven collinear starts. The list's distances and energies, per magnetic atom, are from rougher runs with fewer k-points, on the structure relaxed from parallel spins. With the two compared states relaxed and with the full k-points, this state lies 30 meV per magnetic atom below parallel spins. The list leaves out further states, from +52 up. The atoms that count as magnetic here are 1/3 of the Sc."]}}